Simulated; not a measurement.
{"material": "amorphous SiO₂/largely crystalline HfO₂ with an oxide layer of 75% Ce and 25% Dy", "family": "dipole layers between amorphous silica and largely crystalline hafnia", "design": {"dopant": "Ce", "codopant": "Dy", "share": 25}, "added_cations_1e14_per_cm2": {"Ce": 5.44, "Dy": 1.81}, "method": "Learned potentials made this structure. NEP89 quenched the two films, and PET-MAD relaxed them, and then, with every mass set to 25 u, melted the middle of the stack at 5000 K, held it at 3200 K for 4.5 ps, cooled it to 1400 K in 9 ps and then to 100 K, and relaxed it. r²SCAN in our DFT code at 500 eV (PAW, Γ point, dipole correction) then relaxed it for up to 12 steps, towards 0.12 eV/Å. Atoms tagged 0 stayed where the potentials put them, and those tagged 2 moved as one body. The undoped stacks' and crystalline oxides' values were calculated beforehand in our DFT code, with the same PAW files. A threshold shift is the vacuum step of a blank, which is the same stack with a layer of HfO₂, less this stack's. The learned potential is poor for open 4f shells, so it melted Y in place of Dy, and only the DFT relaxation tells the two apart. There Dy is trivalent, with its 4f electrons held in the core, so their levels are left out of the gap.", "check_against_measurements": "This method missed its check: for six elements, differences between mean shifts were 0.32 V off, where 0.25 was allowed and predicting no change gives 0.44. That supports a large change's direction, and not its size. The other quantities are unchecked. No measured shift was compared for Ce. Measured with Dy alone, in other stacks: about −0.25 V from a 1 nm cap, of which an unknown share reached the interface (Van Elshocht et al., Journal of Vacuum Science and Technology B 27, 209, 2009).", "limits": "There is no silicon channel, gate metal or fixed charge, and the layer was put at the interface by hand. The potentials have no explicit long-range electrostatics. PET-MAD's energies favour large dipoles more than r²SCAN's do, so it probably exaggerates differences between layers. The slab's free faces can set its gap. The melt's height is fixed by an assumed volume for each oxide, which the added thickness mostly repeats.", "note": "This is one small glass. Its step scatters from glass to glass by 0.6 to 1.2 V, depending on the layer, so only the mean of many is a prediction. A state's shares are as our DFT code divides it among the atoms, and another division would give other shares.", "caution": "Some of these results are doubtful; see the notes after them.", "zero_of_the_shifts": "The blank only adds HfO₂ to HfO₂, which should shift nothing, yet its vacuum step lies 0.26 ± 0.05 V from that of the stack with no layer, for an unknown cause. So the zero of these shifts is unsure by about that much, and those from the blank were mostly more negative than the measured ones.", "threshold_shift_of_all_cells_V": {"mean": -0.391, "standard_error": 0.057, "cells": 126, "mean_from_the_stack_with_no_layer": -0.13}, "r2SCAN": {"vacuum_step_hafnia_less_silica_eV": -0.377, "slab_gap_eV": 0.979, "highest_filled_state_shares": {"O": 0.94, "Si": 0.0, "Hf": 0.06, "Ce": 0.01, "Dy": 0.0}, "lowest_empty_state_shares": {"O": 0.03, "Si": 0.0, "Hf": 0.0, "Ce": 0.96, "Dy": 0.0}, "threshold_shift_V": -1.414, "largest_force_left_eV_per_angstrom": 0.11, "dopants": {"Ce": {"effective_coordination_number": 5.38, "oxygen_bond_angstrom": 2.257, "share_of_its_oxygens_on_Si": 0.3, "share_of_its_oxygens_on_Hf": 0.59}, "Dy": {"effective_coordination_number": 4.58, "oxygen_bond_angstrom": 2.196, "share_of_its_oxygens_on_Si": 0.6, "share_of_its_oxygens_on_Hf": 0.1}}, "Si_O_Si_bridges": 42, "oxygens_on_one_Si": 12, "O_O_bonds": 0}, "structure_from_the_learned_potentials": {"cell_angstrom": [10.5, 10.5, 30.0], "elements": "O O Si O Si O Si O O O O Si O Si O O Si O O O O O O Si O O O O Si O O O Si Si Si O O Si O O Si O Si O O Si Si O O Si O Si Si O Si Si O O O O O O O O O O O Si O O Si Si Hf O O Hf O Hf Hf O O O O O O Hf O Hf O O O O O Hf Hf O Hf Hf O O Hf Hf O O Hf Hf Hf O O Hf O Hf O O O O O O Hf Hf O O O Hf O Hf O O O O O O O O O O O O Hf O O O Hf Hf O O O O Ce Dy O Ce Ce O O O O Ce O Ce O O Dy O O O Ce", "tags": "11100011000100101010111111001111011110100100110001010000101110011011010122222211221222221121222212211121121121211122221212121121112111112112112111111111111111111111111", "positions_angstrom": [[3.527, 8.626, 15.97], [3.656, 6.374, 9.805], [2.665, 7.057, 10.912], [10.055, 2.446, 9.27], [4.059, 4.326, 6.32], [10.076, 6.903, 8.111], [3.549, 5.437, 13.299], [10.42, 1.569, 13.942], [9.13, 8.247, 6.233], [6.52, 6.773, 8.074], [8.006, 0.011, 6.165], [4.626, 9.219, 10.92], [5.602, 4.932, 6.254], [1.937, 6.441, 6.012], [1.3, 7.371, 10.07], [5.473, 0.71, 6.902], [8.444, 4.124, 15.366], [7.048, 4.171, 8.306], [7.949, 2.617, 15.837], [9.766, 10.467, 8.018], [8.796, 0.35, 10.421], [5.725, 8.189, 10.326], [4.177, 10.132, 9.678], [3.946, 1.208, 9.608], [5.153, 4.315, 10.022], [9.229, 6.852, 12.287], [3.003, 5.303, 5.474], [2.064, 6.485, 7.637], [0.275, 10.451, 13.833], [7.53, 3.104, 10.511], [9.327, 5.054, 10.142], [5.12, 3.293, 17.172], [3.913, 1.186, 6.746], [8.559, 6.321, 10.919], [6.308, 3.288, 9.432], [5.07, 10.259, 12.049], [2.513, 6.109, 12.203], [9.46, 9.825, 6.528], [8.179, 7.53, 9.877], [7.665, 1.368, 8.359], [1.809, 9.397, 6.269], [7.155, 5.751, 11.527], [6.841, 5.403, 7.251], [6.835, 9.361, 8.278], [7.845, 1.061, 12.799], [9.192, 3.466, 10.408], [6.793, 7.977, 9.133], [0.389, 10.054, 5.744], [3.007, 0.001, 6.036], [10.471, 3.032, 13.276], [3.948, 2.685, 6.027], [3.699, 4.828, 9.388], [1.074, 7.456, 8.472], [0.328, 6.162, 5.707], [9.141, 1.09, 9.034], [9.542, 6.713, 6.585], [3.861, 3.876, 12.56], [3.537, 4.511, 7.8], [5.387, 1.96, 9.375], [7.692, 9.16, 12.411], [9.549, 3.168, 11.947], [3.166, 1.264, 8.192], [1.465, 8.93, 7.832], [2.516, 4.084, 10.228], [3.341, 8.408, 11.438], [2.218, 7.992, 5.507], [9.773, 9.908, 14.995], [8.66, 10.406, 11.97], [8.254, 5.712, 6.471], [3.206, 1.783, 10.948], [6.946, 0.243, 7.408], [2.704, 3.199, 11.592], [9.84, 8.77, 24.089], [2.836, 2.273, 22.52], [8.085, 4.677, 24.516], [8.089, 0.863, 23.001], [9.834, 2.275, 22.517], [4.587, 0.863, 23.004], [6.282, 10.489, 13.532], [8.075, 1.372, 20.802], [2.836, 7.521, 22.504], [1.088, 9.915, 24.521], [1.147, 8.828, 20.564], [8.091, 9.919, 24.522], [9.838, 4.994, 22.701], [6.339, 8.772, 24.093], [6.337, 10.248, 22.712], [1.09, 6.109, 22.984], [1.122, 1.024, 20.897], [9.983, 1.308, 18.812], [4.585, 9.919, 24.526], [9.761, 9.3, 18.963], [9.843, 7.521, 22.501], [2.838, 3.526, 24.102], [6.337, 3.53, 24.097], [8.086, 2.233, 24.473], [2.778, 2.393, 20.429], [9.836, 3.528, 24.099], [9.839, 10.248, 22.705], [1.28, 3.548, 20.181], [6.179, 1.741, 16.719], [8.244, 5.404, 18.715], [4.589, 2.231, 24.477], [9.156, 4.013, 19.682], [4.532, 10.302, 19.226], [1.088, 0.862, 22.999], [10.084, 2.552, 20.422], [1.065, 6.423, 20.894], [1.088, 7.473, 24.46], [9.873, 7.71, 20.408], [1.088, 4.671, 24.517], [2.808, 7.482, 20.286], [1.363, 1.844, 16.246], [6.322, 1.318, 18.87], [6.338, 4.995, 22.696], [8.091, 7.479, 24.455], [6.333, 2.274, 22.517], [2.84, 4.992, 22.703], [6.361, 7.754, 20.392], [8.089, 6.112, 22.982], [6.526, 6.671, 18.625], [4.589, 4.676, 24.518], [8.102, 6.383, 20.793], [2.838, 8.77, 24.092], [0.564, 7.216, 15.959], [8.055, 10.458, 19.245], [1.084, 2.228, 24.474], [8.04, 8.962, 20.681], [6.344, 9.238, 18.829], [4.386, 3.544, 20.2], [6.34, 7.524, 22.503], [6.675, 4.128, 19.317], [4.632, 6.322, 20.757], [4.637, 1.084, 20.876], [2.892, 9.084, 18.782], [4.572, 8.814, 20.604], [4.592, 7.478, 24.455], [8.051, 0.213, 17.148], [6.199, 2.56, 20.424], [2.838, 10.246, 22.708], [0.892, 9.992, 17.13], [2.829, 1.11, 18.865], [4.588, 6.11, 22.982], [1.162, 10.251, 19.182], [9.665, 6.816, 18.595], [8.582, 4.914, 16.759], [5.088, 5.941, 13.242], [2.926, 6.267, 18.588], [9.934, 1.348, 16.492], [6.206, 4.2, 12.554], [5.552, 1.284, 14.839], [9.7, 8.308, 16.732], [2.804, 0.115, 16.071], [4.868, 6.4, 16.625], [10.201, 10.055, 12.376], [6.021, 8.758, 14.463], [7.444, 4.776, 14.26], [4.799, 5.064, 18.552], [4.866, 0.097, 17.129], [5.762, 8.218, 16.631], [1.447, 3.191, 12.595], [7.839, 7.49, 15.71], [2.625, 6.693, 16.344], [2.854, 5.358, 14.7], [1.822, 10.236, 14.142], [9.898, 3.935, 14.513], [7.489, 7.19, 13.607]]}, "structure_after_r2SCAN": {"cell_angstrom": [10.5, 10.5, 30.0], "elements": "O O Si O Si O Si O O O O Si O Si O O Si O O O O O O Si O O O O Si O O O Si Si Si O O Si O O Si O Si O O Si Si O O Si O Si Si O Si Si O O O O O O O O O O O Si O O Si Si Hf O O Hf O Hf Hf O O O O O O Hf O Hf O O O O O Hf Hf O Hf Hf O O Hf Hf O O Hf Hf Hf O O Hf O Hf O O O O O O Hf Hf O O O Hf O Hf O O O O O O O O O O O O Hf O O O Hf Hf O O O O Ce Dy O Ce Ce O O O O Ce O Ce O O Dy O O O Ce", "tags": "11100011000100101010111111001111011110100100110001010000101110011011010122222211221222221121222212211121121121211122221212121121112111112112112111111111111111111111111", "positions_angstrom": [[3.94, 8.482, 15.829], [3.686, 6.404, 9.76], [2.716, 7.064, 10.899], [10.055, 2.446, 9.27], [4.059, 4.326, 6.32], [10.076, 6.903, 8.111], [3.745, 5.395, 13.241], [10.706, 1.523, 13.851], [9.13, 8.247, 6.233], [6.52, 6.773, 8.074], [8.006, 0.011, 6.165], [4.671, 9.226, 10.914], [5.602, 4.932, 6.254], [1.937, 6.441, 6.012], [1.328, 7.349, 10.07], [5.473, 0.71, 6.902], [8.708, 4.032, 15.288], [7.048, 4.171, 8.306], [8.355, 2.501, 15.78], [9.766, 10.467, 8.018], [8.876, 0.325, 10.409], [5.754, 8.165, 10.347], [4.27, 10.138, 9.653], [3.985, 1.203, 9.586], [5.206, 4.367, 10.01], [9.428, 6.817, 12.149], [3.003, 5.303, 5.474], [2.064, 6.485, 7.637], [0.617, 10.412, 13.714], [7.566, 3.105, 10.518], [9.396, 5.021, 10.051], [5.679, 3.104, 17.104], [3.913, 1.186, 6.746], [8.666, 6.299, 10.826], [6.332, 3.311, 9.446], [5.186, 10.237, 12.04], [2.679, 6.097, 12.191], [9.46, 9.825, 6.528], [8.2, 7.512, 9.829], [7.665, 1.368, 8.359], [1.809, 9.397, 6.269], [7.316, 5.704, 11.516], [6.841, 5.403, 7.251], [6.835, 9.361, 8.278], [8.088, 0.989, 12.817], [9.243, 3.454, 10.394], [6.793, 7.977, 9.133], [0.389, 10.054, 5.744], [3.007, 0.001, 6.036], [10.642, 2.989, 13.199], [3.948, 2.685, 6.027], [3.752, 4.854, 9.374], [1.074, 7.456, 8.472], [0.328, 6.162, 5.707], [9.141, 1.09, 9.034], [9.542, 6.713, 6.585], [4.029, 3.837, 12.49], [3.537, 4.511, 7.8], [5.402, 1.996, 9.368], [7.923, 9.098, 12.34], [9.654, 3.137, 11.911], [3.166, 1.264, 8.192], [1.465, 8.93, 7.832], [2.596, 4.075, 10.203], [3.359, 8.443, 11.401], [2.218, 7.992, 5.507], [10.204, 9.838, 14.928], [8.89, 10.354, 11.952], [8.254, 5.712, 6.471], [3.256, 1.747, 10.934], [6.946, 0.243, 7.408], [2.836, 3.193, 11.552], [10.407, 8.545, 23.953], [3.404, 2.048, 22.384], [8.652, 4.452, 24.38], [8.656, 0.638, 22.865], [10.402, 2.05, 22.382], [5.154, 0.638, 22.868], [6.506, 10.382, 13.447], [8.628, 1.187, 20.657], [3.404, 7.296, 22.368], [1.655, 9.69, 24.385], [1.692, 8.629, 20.42], [8.658, 9.694, 24.386], [10.406, 4.769, 22.565], [6.906, 8.547, 23.957], [6.904, 10.023, 22.576], [1.657, 5.884, 22.848], [1.664, 0.81, 20.749], [10.556, 1.03, 18.712], [5.152, 9.694, 24.391], [10.291, 9.069, 18.803], [10.41, 7.296, 22.365], [3.406, 3.301, 23.966], [6.905, 3.305, 23.961], [8.653, 2.008, 24.337], [3.316, 2.179, 20.311], [10.404, 3.302, 23.964], [10.407, 10.023, 22.569], [1.818, 3.345, 20.11], [6.674, 1.54, 16.636], [8.796, 5.199, 18.628], [5.157, 2.006, 24.341], [9.786, 3.612, 19.123], [5.061, 10.101, 19.113], [1.656, 0.637, 22.864], [10.633, 2.339, 20.271], [1.624, 6.216, 20.751], [1.655, 7.248, 24.324], [10.445, 7.491, 20.268], [1.656, 4.446, 24.381], [3.356, 7.28, 20.174], [1.849, 1.72, 16.105], [6.834, 1.12, 18.756], [6.905, 4.77, 22.56], [8.658, 7.254, 24.319], [6.901, 2.049, 22.381], [3.407, 4.766, 22.567], [6.902, 7.548, 20.265], [8.656, 5.887, 22.846], [7.041, 6.484, 18.488], [5.157, 4.45, 24.382], [8.701, 6.133, 20.636], [3.405, 8.545, 23.956], [1.012, 7.108, 15.772], [8.6, 10.255, 19.142], [1.651, 2.003, 24.338], [8.596, 8.75, 20.556], [6.888, 9.042, 18.709], [4.911, 3.321, 20.023], [6.907, 7.299, 22.367], [7.247, 3.978, 19.35], [5.202, 6.113, 20.624], [5.163, 0.873, 20.751], [3.455, 8.844, 18.645], [5.137, 8.618, 20.489], [5.159, 7.253, 24.319], [8.56, 0.072, 17.053], [6.72, 2.355, 20.313], [3.405, 10.021, 22.572], [1.427, 9.833, 16.97], [3.361, 0.895, 18.725], [5.156, 5.885, 22.846], [1.705, 10.044, 19.033], [10.234, 6.596, 18.447], [8.859, 4.903, 16.615], [5.283, 5.892, 13.162], [3.465, 6.063, 18.502], [10.417, 1.236, 16.418], [6.375, 4.125, 12.553], [5.853, 1.162, 14.787], [10.156, 8.155, 16.612], [3.268, -0.011, 15.882], [5.302, 6.251, 16.502], [10.449, 10.026, 12.283], [6.319, 8.652, 14.379], [7.652, 4.645, 14.205], [5.356, 4.887, 18.456], [5.372, -0.131, 17.01], [6.166, 8.078, 16.567], [1.588, 3.241, 12.533], [8.221, 7.47, 15.578], [3.041, 6.572, 16.337], [3.131, 5.247, 14.672], [2.18, 10.221, 13.949], [10.139, 3.912, 14.427], [7.737, 7.1, 13.534]]}, "notes_on_the_results": {"known_limit": "Where our DFT code holds a lanthanide's 4f shell in the core, it uses pslibrary's PAW files with an added f projector. That projector was set by agreement with VASP, so a repeat in VASP isn't wholly independent. "}, "run_times": ["melt and quench of 2 cells with the learned potential PET-MAD, 64 runs (167 atoms): 2,269 to 6,037 s each on 4 vCPUs (AMD EPYC, Intel Xeon).", "r²SCAN relaxation in our DFT code, 127 runs (167 atoms): 453 to 4,989 s each on 16 vCPUs (AMD EPYC, Intel Xeon).", "HSE06 single point in our DFT code, 4 runs (167 atoms): 740 to 1,771 s each on 16 vCPUs (Intel Xeon).", "r²SCAN relaxation in our DFT code, with no result as it passed its time limit: 21,604 s on 16 vCPUs (Intel Xeon)."]}